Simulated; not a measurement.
{"formula": "La2O3", "space_group": "P-3m1", "property": "relaxed structure and formation energy", "method": {"name": "r²SCAN", "program": "dft", "known_error": "On oxides and halides in our tests, it missed measured formation enthalpies by 0.07 eV per atom and volumes by 1% on average. Its competing phases and elements may have used any of our builds. Put on one zero, their energies agreed within 0.13 meV per atom in nine of ten, but about one magnetic run in fifty ended in another state."}, "notes": ["A learned potential took the relaxation's first steps, and DFT finished it. No distortion of lower symmetry was looked for, except any that an order of spins or orbitals brings, so the crystal may be unstable against one.", "The hull is built from a list of measured and predicted phases of these elements, in the same method. Most of those were relaxed by a learned potential and then loosely by DFT, which in a few left the potential's cell as it was.", "A label such as O1 counts that element's sites, in the structure's order.", "The formation energy is relative to double hcp La and O₂ molecules.", "The gap in r²SCAN is typically 20 to 30% too narrow, by our tests."], "caution": "Some of these results are doubtful; see the notes after them.", "structure": {"cell": {"a": 3.935, "c": 6.126}, "sites": [["La", "2d", "1/3", "2/3", 0.2461], ["O", "1a", 0, 0, 0], ["O", "2d", "1/3", "2/3", 0.6461]], "relaxed_in": "r²SCAN", "before_relaxation": {"source": "a calculated one from the Alexandria database", "space_group": "C2/m", "cell": {"a": 14.763, "b": 3.798, "c": 9.221, "beta": 100.44}, "sites": [["La", "4i", 0.1337, 0, 0.4938], ["La", "4i", 0.1911, 0, 0.1389], ["La", "4i", 0.4674, 0, 0.1875], ["O", "2a", 0, 0, 0], ["O", "4i", 0.0249, 0, 0.6565], ["O", "4i", 0.3025, 0, 0.3693], ["O", "4i", 0.3243, 0, 0.0243], ["O", "4i", 0.3709, 0, 0.7113]]}}, "values": {"formation_energy_eV_per_atom": -3.683, "energy_above_hull_meV_per_atom": 0, "cohesive_energy_eV_per_atom": 6.96, "band_gap_eV": 4.23, "gap_is_direct": false, "least_direct_gap_eV": 4.35, "density_g_per_cm3": 6.58, "volume_Å3_per_atom": 16.43, "magnetic_order": "none", "dimensions_of_bonding": 3, "is_polar": false, "nearest_neighbours_Å": {"La–O": 2.37}, "neighbours": {"La": "7 O (3 at 2.37, 1 at 2.45 and 3 at 2.73 Å)", "O1": "6 La at 2.73 Å", "O2": "4 La (3 at 2.37 and 1 at 2.45 Å)"}, "shortest_distances_of_other_pairs_Å": {"La–La": 3.78}, "lowest_mixture_of_other_formulas": [{"formula": "La7O12", "space_group": "R-3", "share_of_atoms": 0.76, "formation_energy_eV_per_atom": -3.291, "structure_is_by_analogy": true}, {"formula": "LaO", "space_group": "Fm-3m", "share_of_atoms": 0.24, "formation_energy_eV_per_atom": -3.056, "structure_is_from": "the Materials Project"}], "energy_above_that_mixture_meV_per_atom": -448}, "measured": ["The measured enthalpy of formation is −3.714 eV per atom, at 298 K, by combustion and solution calorimetry, taken here to be of the form with space group P-3m1 (assessed by Konings et al., Journal of Physical and Chemical Reference Data, 2014).", "The measured cohesive energy is 7.03 eV per atom, with the zero-point motion left in, extrapolated to 0 K, from enthalpies of formation and atomisation (assessed by Santana et al., arXiv:1608.06321, 2016).", "The measured band gap is 5.5 eV, at an unstated temperature, by optical measurements, taken here to be of the form with space group P-3m1 (quoted by Gillen et al., arXiv:1208.0503, 2012).", "The measured bulk modulus is 113 GPa (quoted by Ibáñez et al., arXiv:2005.12956, 2020).", "Another published value of the bulk modulus is 102 ± 5 GPa, fitted with a pressure derivative of 9.8, by high-pressure x-ray diffraction, on a powder (Irshad et al., Journal of Alloys and Compounds, 2020).", "The measured heat capacity is 21.76 J/(K·mol of atoms), at 298 K (quoted by the CRC Handbook of Chemistry and Physics, 2000).", "The measured standard entropy is 25.46 J/(K·mol of atoms), at 298 K, by adiabatic calorimetry (quoted by Zhang, thesis, 2016).", "The measured static permittivity is about 27, by electrical measurements, on a film (Scarel et al., Applied Physics Letters, 2007).", "The measured quadrupole coupling of its La atoms is 59 MHz, for ¹³⁹La, by nuclear magnetic resonance, on a powder (Spencer Noakes, thesis, 2013).", "A measured enthalpy of formation is usually for about 298 K, and from the elements in their standard states. It includes zero-point motion and the heat that the compound and its elements take up from 0 K, which a calculated formation energy leaves out.", "A measured cohesive energy includes spin–orbit coupling, which usually lowers it, and which matters only with heavier elements. Zero-point motion, which a calculated one leaves out, lowers it too, unless that has been taken out.", "A measured gap includes the effects of vibrations and of spin–orbit coupling, which usually narrow it, and an optical one is lower again by the exciton's binding. Where the gap is indirect, a value that isn't said to be direct or indirect may be the lowest direct gap.", "Measured: band gap 6.0 eV.", "Measured: band gap 5.5 eV.", "Measured: cohesive energy 6.98 eV per atom (atomization enthalpy at 298 K, from measured heats, thermochemical cycle).", "Measured: density 6.51 g/cm³ (hexagonal, X-ray).", "Measured: density 6500 kg/m³.", "Measured: formation enthalpy -1792 kJ/mol (powder, 298.15 K, assessed combustion and solution calorimetry).", "Measured: formation enthalpy -3.72 eV/atom (298 K, thermochemical tables).", "Measured: formation enthalpy -428.7 kcal/mol (hexagonal, 298.15 K).", "Measured on La2O3 (C-form, Ia-3): optical gap 5.6 eV (film, onset of strong absorption, UV absorption edge).", "Measured on La2O3 (Ia-3): volume 18.62 Å³/atom (diffraction)."], "notes_on_the_results": {"notes": ["The crystal's relaxation moved far from the starting structure.", "The crystal's relaxation began in space group C2/m with 15 atoms in the primitive cell, and ended within 0.03 Å of the higher symmetry of space group P-3m1.", "Through its 7 O, La shares edges with 12 La, and corners with 3 La.", "Another structure of this formula, a measured one (COD 1537842) in space group Ia-3, lies 2 meV per atom above the crystal, which counts as a tie, and its volume is about 12% larger.", "The relaxed crystal is itself among the listed phases, one from the Materials Project, and the Materials Project or the COD lists a sample in that entry's space group, which needn't be the relaxed crystal's.", "No moments survive from a start with parallel spins.", "The band gap is indirect, from L to K. The least direct gap lies at K."]}, "run_times": {"relaxation_and_ground_state": ["The learned potential PET-MAD, first guess at the structure, which DFT may not use (15 atoms): 11 s on 4 vCPUs (AMD EPYC).", "r²SCAN single point, 4 runs: from 6 s (5 atoms, 450 k-points) to 19 s (15 atoms, 48 k-points, spin-polarised) on 4 vCPUs (AMD EPYC), summing to 49 s.", "r²SCAN relaxation, 2 runs (15 atoms, 48 k-points): 8 s (5 steps) and 12 s (8 steps) on 16 vCPUs (AMD EPYC).", "r²SCAN relaxation (5 atoms, 144 k-points, 2 steps): 3 s on 4 vCPUs (Intel Xeon).", "r²SCAN single point with band energies, 4 runs (5 atoms, 144 k-points): from 6 s (bands at 21 k-points) to 9 s (bands at 101 k-points) on 4 vCPUs (AMD EPYC), summing to 29 s.", "Together these used 11 vCPU-minutes."]}}